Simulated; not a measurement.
{"formula": "La4YSc", "space_group": "Cmmm", "property": "Bader charges", "method": {"name": "r²SCAN, with Bader's analysis of the density", "program": "our DFT code", "known_error": "In our tests on over 100 crystals, our DFT code's and VASP's mean charges of an element differed by 0.01 e in the median, and by about 0.3 e at most, in perchlorates, where our DFT code's match a calculation with all the electrons."}, "notes": ["A Bader charge is not an oxidation state: in a salt it's usually smaller, and in an alloy it also counts how the atoms share the space.", "Our own script averages the atoms' charges, and gives any maximum of the density on a bond between two like atoms of a non-metal or metalloid to those atoms.", "Electrons between the atoms, as in an electride, count as an atom's unless the density has a maximum there.", "The remaining notes are on the crystal's structure and ground state.", "r²SCAN can give a metal moments that are too large, or that the real one lacks, and can choose the wrong order."], "structure": {"cell": {"a": 5.193, "b": 15.619, "c": 5.195}, "sites": [["La", "4i", 0, 0.3349, 0], ["La", "4j", 0, 0.1651, 0.5], ["Y", "2a", 0, 0, 0], ["Sc", "2c", 0.5, 0, 0.5]], "relaxed_in": "r²SCAN", "starting_structure": "a calculated one from the Alexandria database"}, "values": {"mean_charges_e": {"La": 0.05, "Y": 0.19, "Sc": -0.37}, "mean_basin_volumes_Å3": {"La": 36.1, "Y": 32.4, "Sc": 33.8}}, "ground_state": {"method": "r²SCAN", "program": "our DFT code", "energy_above_hull_meV_per_atom": 43, "magnetic_order": "ferromagnetic"}, "run_times": {"this_property": ["Our DFT code, r²SCAN single point with Bader charges, 2 runs (6 atoms, 400 k-points, spin-polarised): 91 s to 1.9 min each on 4 vCPUs (AMD EPYC)."]}}